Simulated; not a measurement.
{"formula": "IrAs3", "space_group": "Im-3", "property": "Seebeck coefficient against doping and temperature", "of": {"carriers": "electrons"}, "method": {"name": "Boltzmann equation at a constant relaxation time, on r²SCAN's bands with spin–orbit coupling", "program": "The DFT code and BoltzTraP2 26.3.1", "known_error": "In our tests on 18 doped crystals with gaps under 1 eV in r²SCAN, it missed 76 measured coefficients by 24 μV/K in the median, and nine in ten by under 100."}, "notes": ["BoltzTraP2 interpolated the bands from 95 k-points that symmetry leaves distinct, and misses further points near the edges by about 2 meV.", "The undoped values hang on the gap, and the coefficient above all on the assumption that electrons and holes have the same relaxation time. At 300 K they hold only for a perfect crystal, since a real one's defects can outnumber so few carriers.", "Each mass is that of one parabolic band with as many electrons and the same conductivity or Seebeck coefficient. Those are of the electrons alone, and count the undoped crystal's own among them.", "While one sign of carrier conducts, the coefficient depends on how the relaxation time changes with energy, and not on its length. The second set of values has scattering in proportion to the density of states, which in doped crystals missed measurements by more, nearly always falling short, and sometimes had the wrong sign.", "Doping only moves the Fermi level in the static crystal's bands, which is crude at 10²¹ per cm³. Phonon drag and polarons are left out, and whether the crystal can be so doped or so heated isn't calculated."], "caution": "Some of these results are doubtful; see the notes after them.", "values": {"net_doping_per_cm3": [1e+18, 1e+19, 1e+20, 1e+21], "seebeck_coefficient_microvolt_per_K": {"300 K": [-625, -429, -247, -92], "600 K": [-69, -509, -332, -148], "900 K": [145, -148, -366, -183]}, "seebeck_coefficient_with_scattering_by_density_of_states_microvolt_per_K": {"300 K": [-444, -253, -92, -39], "600 K": [354, 244, -193, -89], "900 K": [172, 248, 163, -117]}, "conductivity_over_relaxation_time_1e18_per_ohm_m_s": {"300 K": [0.028, 0.28, 2.6, 25], "600 K": [0.063, 0.25, 2.4, 22], "900 K": [0.62, 0.44, 2.2, 20]}, "undoped_seebeck_coefficient_microvolt_per_K": {"300 K": 554, "600 K": 251, "900 K": 162}, "undoped_seebeck_coefficient_with_scattering_by_density_of_states_microvolt_per_K": {"300 K": 629, "600 K": 269, "900 K": 161}, "undoped_conductivity_over_relaxation_time_1e18_per_ohm_m_s": {"300 K": 0.00064, "600 K": 0.11, "900 K": 0.69}, "undoped_carriers_of_each_sign_per_cm3": {"300 K": 1700000000000000.0, "600 K": 3.7e+17, "900 K": 3e+18}, "fermi_level_above_the_conduction_band_bottom_eV": {"300 K": [-0.11, -0.05, 0.02, 0.13], "600 K": [-0.29, -0.17, -0.05, 0.1], "900 K": [-0.4, -0.31, -0.14, 0.07]}, "conductivity_mass_in_electron_masses": {"300 K": [1.0, 1.0, 1.1, 1.1], "600 K": [1.2, 1.2, 1.2, 1.3], "900 K": [1.3, 1.3, 1.3, 1.4]}, "seebeck_mass_in_electron_masses": {"300 K": [2.8, 2.8, 3.1, 3.3], "600 K": [3.0, 3.0, 3.1, 3.0], "900 K": [2.9, 2.9, 2.9, 2.8]}, "highest_power_factor_over_relaxation_time_1e10_W_per_m_K2_s": {"300 K": 22, "600 K": 49, "900 K": 68}, "doping_at_that_power_factor_per_cm3": {"300 K": 5e+20, "600 K": 8e+20, "900 K": 1e+21}, "seebeck_coefficient_at_that_power_factor_microvolt_per_K": {"300 K": -128, "600 K": -162, "900 K": -183}, "gap_of_these_bands_eV": 0.42}, "structure": {"cell": {"a": 8.514}, "sites": [["Ir", "8c", 0.25, 0.25, 0.25], ["As", "24g", 0, 0.1451, 0.3479]], "relaxed_in": "r²SCAN", "starting_structure": "a measured one from the Crystallography Open Database"}, "ground_state": {"method": "r²SCAN", "program": "dft", "energy_above_hull_meV_per_atom": 0, "magnetic_order": "none"}, "notes_on_the_results": {"notes": ["The undoped crystal's own electrons and holes change the coefficient by 10 μV/K or more up to 10¹⁹ per cm³ at 600 K and up to 10¹⁹ at 900 K, and the second set's often at heavier doping and lower temperature too. Those values, of which some even have their sign reversed, hang on the gap, and on giving electrons and holes the same relaxation time. r²SCAN usually makes a gap too narrow. HSE06 gives these bands a gap of 0.78 eV.", "The bands have a gap of 0.42 eV, against a gap of 0.39 eV without spin–orbit coupling.", "Within 0.3 eV of their bottom, the conduction bands have minima at Γ (one valley, shared by 2 bands), at P (2 valleys, 0.04 eV higher), at Γ (one valley, 0.17 eV higher) and at a point near k = (0.22, 0.02, 0) (6 valleys, 0.24 eV higher). Here k is in the reciprocal axes of the conventional cell. Valleys with a barrier of under 15 meV between them count as one.", "The highest power factor is sought among the dopings of 10¹⁷ to 10²¹ per cm³ that give the coefficient the carriers' own sign, and leave the Fermi level within 0.5 eV of the gap. At 900 K it is still rising at one of those limits.", "The remaining notes are on the crystal's structure and ground state.", "In r²SCAN, a gap as narrow as this crystal's is often half the real one, or less."]}, "run_times": {"this_property": ["r²SCAN+SOC single point with band energies, 4 runs (16 atoms, 4×4×4 k-mesh): from 17 s (bands at 11 k-points) to 57 s (bands at 65 k-points) on 16 vCPUs (AMD EPYC), summing to 2.0 min.", "BoltzTraP2, band interpolation and Boltzmann transport (16 atoms, 9 bands, 95 irreducible k-points): 5 s on 4 vCPUs (AMD EPYC).", "BoltzTraP2, band interpolation and search for valleys (16 atoms, 9 bands, 95 irreducible k-points): 5 s on 4 vCPUs (AMD EPYC).", "Together these used 32 vCPU-minutes."]}}